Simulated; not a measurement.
{"formula": "Sr6CaSn(BO3)6", "space_group": "R-3", "property": "surface energy and band edges", "of": {"face": "(3 1 -4 2)", "termination": "Sr (out of Sr3B3O5), with O at 0.16 Å, half a plane of O at 0.29 Å, half a plane of O at 1.13 Å, Sr2B3O5 (out of Sr3B3O5) at 1.56 Å and O at 1.85 Å beneath it as cut"}, "method": {"name": "r²SCAN on a slab, with HSE06 for the band edges that are marked so", "program": "dft", "known_error": "In our tests on ten faces, ionisation energies were on average 0.4 eV off in HSE06 and 0.8 in r²SCAN, and up to 1.1 and 1.7 too low (MgO), and seven faces' affinities 0.3 and 0.4 eV off on average, and up to 0.9 and 1.2; the surface energy is untested."}, "notes": ["The band edges are the crystal's own, and leave out the face's states in the gap.", "The cut isn't flat, but goes round some atoms.", "The cut breaks 21.0 Sr–O (2.50 to 3.03 Å), 2.5 Ca–O (2.36 Å) and 1.2 Sn–O (2.05 Å) bonds per nm², for the two new faces together.", "The slab is bare and stoichiometric. A learned potential (PET-OMat) chose its cut and starting positions, from which r²SCAN relaxed it, with its middle held. A reconstruction may have been missed.", "The values leave out spin–orbit coupling.", "The remaining notes are on the crystal's structure and ground state.", "The gap in r²SCAN is typically 20 to 30% too narrow, by our tests."], "values": {"surface_energy_J_per_m2": 1.11, "ionisation_energy_eV": 5.64, "electron_affinity_eV": 0.89, "ionisation_energy_hse06_eV": 6.46, "electron_affinity_hse06_eV": 0.58, "gap_at_face_eV": 3.35, "filled_surface_states_above_valence_top_eV": 0.65, "empty_surface_states_below_conduction_bottom_eV": 0.76, "tensile_surface_stress_averaged_over_directions_N_per_m": 0.3, "outer_atoms_move_out_from_slab_middle_A": {"Sr": -0.21}}, "structure": {"cell": {"a": 12.309, "c": 9.203}, "sites": [["Sr", "18f", 0.034, 0.466, 0.3078], ["Ca", "3a", 0, 0, 0], ["Sn", "3b", 0, 0, 0.5], ["B", "18f", 0.0575, 0.1929, 0.2402], ["O", "18f", 0.0091, 0.2636, 0.188], ["O", "18f", 0.031, 0.8675, 0.1598], ["O", "18f", 0.0362, 0.1587, 0.388]], "relaxed_in": "r²SCAN", "starting_structure": "a calculated one from the Materials Cloud three-dimensional crystals database, as copied in the data set Massive Atomic Diversity", "slab": {"atoms": 256, "thickness_A": 19.9, "surface_cell": {"a": 7.74, "b": 20.91, "gamma": 88.8}}}, "ground_state": {"method": "r²SCAN", "program": "dft", "energy_above_hull_meV_per_atom": 0, "magnetic_order": "none"}, "run_times": {"this_property": ["The learned potential PET-OMat, first guess at the structure, which DFT may not use (32 atoms): 12 s on 4 vCPUs (AMD EPYC).", "The learned potential PET-OMat, screening and relaxations of candidate slabs, 5 runs: from 13 s (at most 128 atoms) to 21 min (at most 128 atoms, 12 faces) on 16 vCPUs (AMD EPYC), summing to 46 min.", "r²SCAN relaxation in a fixed cell, 6 runs (cell with vacuum): from 37 s (64 atoms, 6 k-points, 6 steps) to 3.3 min (256 atoms, 3 k-points, 7 steps) on 16 vCPUs (AMD EPYC), summing to 9.3 min.", "r²SCAN single point, 10 runs (cell with vacuum): from 17 s (64 atoms, 4 k-points) to 1.9 min (256 atoms, 3 k-points) on 16 vCPUs (AMD EPYC), summing to 8.5 min.", "r²SCAN single point, 3 runs (32 atoms): from 21 s (30 k-points) to 28 s (36 k-points) on 4 vCPUs (AMD EPYC), summing to 73 s.", "r²SCAN single point with band energies, 3 runs (cell with vacuum): from 91 s (96 atoms, 9 k-points, bands at 17 k-points) to 5.9 min (256 atoms, 3 k-points, bands at 11 k-points) on 16 vCPUs (AMD EPYC), summing to 9.7 min.", "r²SCAN single point with band energies (32 atoms, 3×3×3 k-mesh, bands at 1 k-point): 15 s on 4 vCPUs (AMD EPYC).", "HSE06 single point with band energies (32 atoms, 3×3×3 k-mesh, bands at 1 k-point): 32 s on 16 vCPUs (AMD EPYC).", "HSE06 single point, 3 runs (cell with vacuum): from 48 s (64 atoms, 4 k-points) to 5.5 min (160 atoms, 2 k-points) on 16 vCPUs (AMD EPYC), summing to 7.4 min.", "Together these used 22 vCPU-hours.", "These runs were for 3 cuts of its faces together."]}}